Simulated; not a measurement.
{"material": "amorphous Ge₂₀Si₁₃Te₆₇", "family": "selector and phase-change alloys", "design": {"base": "Te", "second": "Si", "second_percent": 13, "third": "Ge", "third_percent": 20, "fourth": null, "fourth_percent": 0}, "nominal_atomic_percent": {"Ge": 20.0, "Si": 13.0, "Te": 67.0}, "method": "One cell of this glass, which learned potentials quenched from the melt and DFT then relaxed. One cell's values scatter about the glass's. The melts were cooled under a load, which was chosen to bring six trial glasses near their measured densities. So fast a quench leaves more disorder than a real glass has, and the composition may really crystallise or unmix. VASP then calculated the cells in r²SCAN+rVV10 at one k-point, without spin. A cell counts as relaxed if no force is over 0.15 eV/Å. A learned potential proposes how the ions follow a strain or a field, and directions in which it slides are pinned. That can leave one cell's modulus a fifth too high. The moduli are Voigt's averages, an upper bound. Neighbours are counted within 0.4 Å of the sum of their covalent radii but not across four-membered rings, and their means are over the atoms. The mean bond length averages each kind of bond's median. The formation energy is from the elements' crystals and molecules, whose runs had their own cutoff and k-meshes, with no correction. The electrons' responses are plain r²SCAN's. The spectrum is of independent electrons on a finer mesh, with the empty bands raised by HSE06's shift. Tauc's line is fitted where α is 100,000 to 400,000 per cm. The index is at 1550 nm, from that spectrum alone. The index leaves out the defects' absorption, below the Tauc gap or under 0.25 eV in r²SCAN. A nearly gapless cell's index can be a fifth from the others'.", "check_against_measurements": {"summary": "Against measurements on chalcogenide films and glasses, this method's mean error, and its root-mean-square error in a change, were: density 3% low and 4% (32 cases, and 1 with no value); Young's modulus 14% low and 20% (32 cases); index 7% high and 11% (18 cases); dielectric constant κ 4% high and 24% (8 cases, and 2 with no value); Tauc gap 22% low and 29% (27 cases). Over amorphous materials of all sorts, they were 1% high and 2% for 50 bond lengths, and 1% high and 13% for 53 coordination numbers. Between like materials the Tauc gap did no better than predicting no change. There were too few cases to judge dielectric constant κ. No formation energy or thermal conductivity was compared.", "properties": {"density": {"bar": "met", "least_change_taken_as_resolved": "10%"}, "Young's modulus": {"bar": "missed, with an error in a change of 20%, against a bar of 13% and 44% for predicting no change", "least_change_taken_as_resolved": "22%"}, "refractive index": {"bar": "missed, with an error in a change of 11%, against a bar of 3.5% and 22% for predicting no change", "least_change_taken_as_resolved": "13%"}, "mean bond length": {"bar": "missed, with an error in a change of 2.7% among films, against a bar of 2% and 22% for predicting no change", "least_change_taken_as_resolved": "4%"}, "mean coordination number": {"bar": "missed, with an error in a change of 13% (15% among films), against a bar of 10% and 69% for predicting no change", "least_change_taken_as_resolved": "17%"}}, "failed": {"Tauc gap, between like materials": "an error in a change of 29%, against a bar of 9% and 24% for predicting no change"}}, "atoms_in_the_cell": {"Ge": 20, "Si": 13, "Te": 67}, "density_g_per_cm3": 4.911, "youngs_modulus_gpa": 18.2, "mean_coordination": 2.62, "mean_bond_length_angstrom": 2.604, "formation_energy_ev_per_atom": 0.042, "bulk_modulus_gpa": 13.66, "shear_modulus_gpa": 7.121, "failures": [], "structure_from_the_learned_potential": {"cubic_cell_side_angstrom": 15.042, "positions_angstrom": {"Ge": [[6.989, 11.966, 11.72], [7.368, 14.388, 14.345], [12.341, 12.657, 11.189], [9.648, 8.0, 0.688], [14.508, 10.316, 13.489], [14.382, 10.203, 4.664], [6.681, 0.893, 4.462], [5.04, 2.545, 12.558], [3.704, 8.426, 1.473], [6.661, 14.359, 10.916], [1.776, 10.88, 14.242], [6.227, 5.326, 10.503], [7.823, 9.969, 4.898], [8.693, 13.169, 3.307], [14.891, 14.381, 13.64], [14.94, 9.586, 9.521], [1.95, 12.527, 10.896], [14.157, 3.2, 13.025], [11.164, 3.043, 6.636], [12.123, 1.914, 0.63]], "Si": [[8.666, 4.058, 4.937], [0.29, 14.204, 4.028], [12.181, 3.48, 10.029], [1.876, 4.334, 5.411], [3.021, 1.365, 5.774], [8.213, 11.585, 8.691], [4.56, 4.815, 13.373], [11.732, 5.117, 0.524], [14.691, 7.44, 6.379], [7.055, 6.73, 7.077], [6.047, 10.605, 8.626], [1.241, 11.414, 1.522], [11.734, 5.891, 13.308]], "Te": [[7.49, 6.495, 1.108], [10.177, 7.875, 13.192], [12.569, 8.61, 5.658], [1.976, 14.1, 5.85], [14.624, 3.254, 10.395], [2.69, 2.675, 3.643], [4.285, 4.561, 0.844], [11.001, 3.574, 4.12], [13.471, 12.725, 4.843], [3.413, 6.339, 5.562], [14.268, 8.069, 14.789], [1.464, 2.03, 13.79], [13.053, 9.978, 11.309], [3.773, 5.77, 9.679], [11.105, 1.193, 9.675], [10.599, 4.135, 11.898], [9.535, 10.659, 6.771], [8.576, 2.84, 7.152], [6.612, 6.177, 12.916], [9.299, 10.918, 10.876], [12.516, 0.908, 13.299], [5.264, 14.628, 2.731], [11.929, 5.043, 8.056], [6.391, 11.997, 3.479], [8.86, 14.984, 12.371], [6.881, 3.262, 3.375], [5.721, 8.915, 6.707], [3.148, 10.577, 2.906], [11.492, 6.977, 2.211], [14.771, 13.985, 10.858], [10.327, 11.076, 3.344], [1.238, 13.944, 1.683], [12.375, 0.833, 7.237], [5.97, 8.04, 2.763], [5.518, 1.195, 14.816], [1.492, 9.011, 5.665], [7.954, 14.072, 8.609], [5.367, 4.845, 6.936], [2.189, 6.229, 1.476], [1.859, 2.859, 7.446], [13.12, 12.256, 14.405], [9.217, 14.529, 1.132], [8.15, 6.604, 9.299], [3.69, 13.835, 9.41], [13.829, 3.864, 1.206], [5.33, 1.031, 6.698], [12.14, 12.314, 8.485], [2.763, 13.079, 13.325], [2.251, 9.939, 10.5], [14.668, 11.512, 7.828], [12.223, 15.008, 2.362], [14.791, 7.044, 8.878], [2.845, 1.636, 11.45], [9.455, 10.575, 0.767], [14.064, 6.405, 12.506], [3.681, 9.138, 14.023], [6.692, 2.741, 10.552], [6.46, 11.95, 14.256], [4.267, 11.978, 7.471], [5.543, 9.866, 10.957], [8.753, 6.619, 5.217], [9.916, 3.356, 0.683], [13.996, 1.302, 4.071], [14.105, 10.23, 2.059], [2.58, 5.826, 12.234], [9.002, 14.923, 5.164], [14.646, 5.339, 4.932]]}}, "structure_relaxed_by_dft": {"cubic_cell_side_angstrom": 15.191, "positions_angstrom": {"Ge": [[7.055, 12.094, 11.773], [7.532, 14.613, 14.359], [12.385, 12.649, 11.303], [9.637, 8.032, 0.778], [14.595, 10.399, 13.612], [14.652, 10.196, 4.453], [6.744, 1.044, 4.547], [5.177, 2.64, 12.648], [3.591, 8.573, 1.473], [6.721, 14.474, 10.849], [1.739, 11.078, 14.296], [6.332, 5.421, 10.678], [7.75, 10.248, 4.96], [8.767, 13.427, 3.124], [15.032, 14.47, 13.766], [15.085, 9.691, 9.626], [1.925, 12.714, 10.994], [14.409, 3.098, 13.252], [11.306, 3.022, 6.752], [12.21, 1.837, 0.661]], "Si": [[8.801, 4.182, 5.069], [0.289, 14.297, 4.015], [12.395, 3.505, 10.184], [1.92, 4.309, 5.559], [3.049, 1.277, 5.776], [8.256, 11.654, 8.802], [4.617, 4.876, 13.527], [11.702, 5.05, 0.517], [14.921, 7.53, 6.487], [7.127, 6.829, 7.246], [6.09, 10.656, 8.811], [1.142, 11.651, 1.396], [11.822, 5.93, 13.487]], "Te": [[7.401, 6.641, 1.228], [10.234, 7.899, 13.42], [12.831, 8.691, 5.64], [2.253, 14.097, 5.567], [14.824, 3.282, 10.605], [2.682, 2.699, 3.712], [4.277, 4.612, 0.857], [11.148, 3.7, 4.264], [13.799, 12.718, 5.007], [3.465, 6.289, 5.824], [14.323, 8.244, 15.053], [1.57, 1.833, 13.847], [13.182, 9.995, 11.426], [3.869, 5.764, 9.832], [11.226, 1.246, 9.782], [10.715, 4.264, 11.938], [9.553, 10.733, 6.828], [8.711, 2.895, 7.266], [6.691, 6.232, 13.113], [9.434, 11.059, 10.968], [12.637, 0.873, 13.444], [5.433, 14.954, 2.68], [12.273, 4.978, 8.133], [6.377, 12.368, 3.233], [8.958, 15.098, 12.312], [6.917, 3.466, 3.541], [5.735, 8.97, 6.901], [2.937, 10.727, 2.896], [11.463, 6.886, 2.229], [14.823, 14.067, 10.985], [10.212, 11.187, 3.506], [1.16, 14.167, 1.627], [12.432, 0.754, 7.343], [5.845, 8.242, 2.798], [5.792, 1.356, 14.883], [1.546, 9.129, 5.776], [8.074, 14.128, 8.55], [5.505, 4.873, 7.143], [2.189, 6.298, 1.377], [1.761, 2.653, 7.468], [13.102, 12.301, 14.505], [9.607, 14.28, 0.783], [8.295, 6.643, 9.43], [3.678, 13.989, 9.487], [13.801, 3.859, 1.296], [5.352, 1.014, 6.77], [12.233, 12.305, 8.591], [2.786, 13.267, 13.402], [2.224, 10.105, 10.647], [14.815, 11.654, 7.965], [12.24, 0.027, 2.552], [14.973, 7.127, 8.994], [3.026, 1.632, 11.513], [9.778, 10.61, 0.823], [14.198, 6.452, 12.85], [3.712, 9.383, 14.213], [6.922, 2.866, 10.726], [6.5, 12.211, 14.317], [4.296, 12.027, 7.661], [5.666, 9.89, 11.151], [8.839, 6.749, 5.384], [9.964, 3.191, 0.616], [14.178, 1.268, 4.136], [14.011, 10.723, 1.89], [2.668, 5.938, 12.404], [9.106, 0.036, 4.979], [14.918, 5.447, 5.007]]}}, "run_times": ["melt and quench on a learned NEP in LAMMPS, and an anneal on PET-MAD-S 1.6, 6 runs (100 atoms): 839 to 873 s each on 4 vCPUs (AMD EPYC).", "r²SCAN+rVV10 relaxation in VASP, 6 runs (100 atoms): 445 to 3,018 s each on 16 vCPUs (AMD EPYC, Intel Xeon).", "r²SCAN response to a field in VASP, 4 runs (100 atoms): 1,345 to 2,995 s each on 16 vCPUs (AMD EPYC, Intel Xeon).", "r²SCAN+rVV10 force constants in VASP, 4 runs (100 atoms): 642 to 947 s each on 16 vCPUs (AMD EPYC, Intel Xeon).", "r²SCAN+rVV10 elastic constants in VASP, 6 runs (100 atoms): 1,178 to 1,995 s each on 16 vCPUs (AMD EPYC, Intel Xeon).", "HSE06 levels in VASP, 4 runs (100 atoms): 143 to 317 s each on 16 vCPUs (AMD EPYC, Intel Xeon).", "r²SCAN optical spectrum in VASP, 4 runs (100 atoms): 488 to 736 s each on 16 vCPUs (AMD EPYC, Intel Xeon)."]}